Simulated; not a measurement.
{"material": "amorphous SiO₂/largely crystalline HfO₂ with an oxide layer of 75% Ta and 25% Mg", "family": "dipole layers between amorphous silica and largely crystalline hafnia", "design": {"dopant": "Mg", "codopant": "Ta", "share": 75}, "added_cations_1e14_per_cm2": {"Mg": 1.81, "Ta": 5.44}, "method": "Learned potentials made this structure. NEP89 quenched the two films, and PET-MAD relaxed them, and then, with every mass set to 25 u, melted the middle of the stack at 5000 K, held it at 3200 K for 4.5 ps, cooled it to 1400 K in 9 ps and then to 100 K, and relaxed it. r²SCAN at 500 eV (PAW, Γ point, dipole correction) then relaxed it for up to 12 steps, towards 0.12 eV/Å. Atoms tagged 0 stayed where the potentials put them, and those tagged 2 moved as one body. The undoped stacks' and crystalline oxides' values were calculated beforehand in the DFT code, with the same PAW files. A threshold shift is the vacuum step of a blank, which is the same stack with a layer of HfO₂, less this stack's.", "check_against_measurements": "This method missed its check: for six elements, differences between mean shifts were 0.32 V off, where 0.25 was allowed and predicting no change gives 0.44. That supports a large change's direction, and not its size. The other quantities are unchecked.", "limits": "There is no silicon channel, gate metal or fixed charge, and the layer was put at the interface by hand. The potentials have no explicit long-range electrostatics. PET-MAD's energies favour large dipoles more than r²SCAN's do, so it probably exaggerates differences between layers. The slab's free faces can set its gap. The melt's height is fixed by an assumed volume for each oxide, which the added thickness mostly repeats.", "note": "This is one small glass. Its step scatters from glass to glass by 0.6 to 1.2 V, depending on the layer, so only the mean of many is a prediction. A state's shares are as the DFT code divides it among the atoms, and another division would give other shares.", "zero_of_the_shifts": "The blank only adds HfO₂ to HfO₂, which should shift nothing, yet its vacuum step lies 0.26 ± 0.05 V from that of the stack with no layer, for an unknown cause. So the zero of these shifts is unsure by about that much, and those from the blank were mostly more negative than the measured ones. This layer's mean shift is negative from the blank and positive from the stack with no layer, so the calculation doesn't show which way it moves a threshold.", "threshold_shift_of_all_cells_V": {"mean": -0.148, "standard_error": 0.067, "cells": 127, "mean_from_the_stack_with_no_layer": 0.116}, "r2SCAN": {"vacuum_step_hafnia_less_silica_eV": -2.5, "slab_gap_eV": 2.911, "highest_filled_state_shares": {"O": 0.95, "Si": 0.04, "Hf": 0.0, "Ta": 0.0, "Mg": 0.01}, "lowest_empty_state_shares": {"O": 0.34, "Si": 0.0, "Hf": 0.11, "Ta": 0.55, "Mg": 0.0}, "threshold_shift_V": 1.134, "largest_force_left_eV_per_angstrom": 0.095, "dopants": {"Mg": {"effective_coordination_number": 3.73, "oxygen_bond_angstrom": 1.963, "share_of_its_oxygens_on_Si": 0.67, "share_of_its_oxygens_on_Hf": 0.11}, "Ta": {"effective_coordination_number": 4.79, "oxygen_bond_angstrom": 1.929, "share_of_its_oxygens_on_Si": 0.23, "share_of_its_oxygens_on_Hf": 0.63}}, "Si_O_Si_bridges": 43, "oxygens_on_one_Si": 10, "O_O_bonds": 0}, "structure_from_the_learned_potentials": {"cell_angstrom": [10.5, 10.5, 29.0], "elements": "O O O O O Si Si O Si Si Si Si O O O O O O Si O O O Si O Si Si O Si Si O O O O O O Si O O O O Si O O O O Si Si Si O O O Si Si Si O O O O O O O Si O O O Si O O Si Si O O Hf O O O Hf Hf O O O O Hf O O Hf O O Hf O Hf O O O Hf O O O O O Hf Hf O O O O O O O Hf O O O O O O O Hf Hf Hf Hf O O O O O Hf O O Hf Hf O O Hf Hf O O Hf Hf O Hf Hf O O Ta O Mg O O Ta Ta O O O O Ta O O Ta O Ta O Mg O O O O O O", "tags": "0001110111010010110000111011001110100011000101001010110000100111100011111221121121211121112222111222211222222112111211222111222222121121121112211111111111111111111111111", "positions_angstrom": [[0.65, 7.372, 8.466], [7.923, 1.244, 8.694], [8.606, 9.774, 5.681], [4.932, 8.869, 14.487], [1.642, 0.566, 11.598], [7.4, 7.167, 9.847], [7.054, 9.508, 6.124], [6.091, 7.967, 10.181], [8.167, 2.822, 9.044], [7.176, 5.176, 12.263], [3.577, 5.791, 7.056], [3.915, 9.187, 13.308], [9.646, 9.429, 7.989], [1.666, 3.479, 5.129], [8.837, 7.916, 9.939], [0.365, 2.667, 7.228], [0.229, 3.385, 12.519], [5.206, 4.048, 15.333], [6.63, 6.561, 6.859], [2.725, 1.775, 6.751], [2.504, 6.864, 6.457], [7.392, 6.573, 8.304], [1.72, 10.258, 10.082], [8.503, 6.63, 18.402], [5.559, 3.307, 10.831], [6.426, 0.661, 8.432], [5.659, 0.406, 9.818], [9.352, 3.038, 11.652], [10.016, 9.482, 6.421], [9.395, 3.806, 5.357], [9.409, 3.236, 10.025], [7.634, 6.003, 10.973], [7.036, 10.486, 12.139], [0.58, 0.2, 6.238], [3.007, 9.405, 9.852], [1.262, 1.297, 7.241], [8.175, 3.65, 7.67], [7.003, 2.709, 5.43], [6.854, 3.179, 9.914], [4.378, 3.697, 9.803], [0.353, 3.848, 6.081], [1.536, 0.612, 8.669], [5.041, 6.431, 7.148], [0.41, 9.315, 10.275], [3.737, 4.37, 6.311], [3.249, 6.295, 12.454], [5.783, 1.675, 5.74], [3.136, 2.977, 5.746], [8.271, 3.979, 12.398], [4.432, 2.27, 5.013], [2.477, 9.752, 13.764], [7.929, 3.869, 6.083], [3.199, 4.784, 9.913], [1.252, 0.121, 13.131], [6.676, 9.743, 7.697], [6.801, 7.912, 5.954], [5.627, 1.62, 7.374], [6.175, 0.134, 5.298], [9.446, 4.478, 15.146], [0.434, 5.36, 6.698], [0.163, 8.031, 6.004], [10.128, 8.455, 9.179], [10.278, 9.907, 13.214], [5.75, 4.469, 11.913], [3.416, 7.889, 12.419], [0.928, 6.899, 6.91], [2.892, 5.455, 8.488], [7.207, 5.324, 5.973], [5.684, 0.457, 11.437], [1.714, 3.992, 12.296], [2.006, 4.002, 10.689], [3.641, 6.053, 10.867], [10.397, 2.703, 18.564], [1.558, 0.172, 21.975], [10.302, 8.277, 23.985], [0.174, 2.042, 16.639], [3.548, 7.987, 17.511], [3.305, 1.588, 22.458], [1.78, 7.205, 18.261], [10.407, 1.308, 20.289], [6.807, 0.218, 23.929], [3.427, 9.36, 19.484], [10.303, 6.837, 22.461], [6.713, 1.223, 20.266], [0.357, 9.671, 17.05], [8.615, 5.189, 19.867], [5.054, 7.951, 22.171], [1.672, 1.193, 18.397], [1.626, 10.417, 19.954], [5.644, 8.971, 17.175], [5.055, 9.425, 23.56], [8.566, 5.423, 21.975], [3.304, 0.219, 23.931], [8.551, 7.949, 22.173], [3.269, 2.712, 18.57], [1.17, 1.165, 14.454], [6.316, 9.221, 19.907], [6.801, 8.277, 23.987], [5.054, 2.703, 22.168], [6.806, 5.468, 23.93], [5.055, 4.174, 23.558], [1.645, 5.448, 19.818], [4.857, 1.154, 18.524], [10.307, 5.468, 23.935], [3.305, 5.47, 23.933], [3.305, 8.279, 23.985], [8.566, 0.171, 21.975], [1.557, 5.422, 21.976], [10.307, 0.217, 23.933], [10.259, 7.936, 18.251], [10.295, 4.078, 20.112], [8.555, 2.7, 22.173], [3.296, 6.505, 20.417], [10.388, 6.637, 20.148], [9.0, 4.198, 17.874], [1.554, 7.95, 22.174], [3.285, 1.314, 20.397], [3.932, 2.622, 14.765], [3.303, 6.839, 22.46], [6.802, 6.838, 22.461], [1.555, 9.424, 23.56], [6.944, 4.028, 19.736], [8.428, 9.13, 18.419], [2.989, 2.198, 16.431], [5.059, 0.176, 21.974], [10.306, 3.027, 23.982], [8.555, 9.423, 23.56], [6.803, 3.029, 23.984], [1.557, 2.7, 22.171], [1.557, 4.173, 23.56], [8.679, 0.066, 19.807], [3.307, 3.028, 23.984], [2.758, 3.205, 13.25], [5.039, 5.235, 19.829], [6.804, 1.59, 22.459], [8.575, 1.634, 18.582], [4.135, 6.764, 16.056], [8.558, 4.174, 23.559], [6.795, 7.795, 18.535], [1.601, 3.94, 18.316], [6.593, 2.334, 18.456], [10.306, 1.587, 22.458], [5.056, 5.424, 21.974], [5.012, 3.715, 18.211], [4.924, 10.468, 19.974], [5.274, 2.0, 11.751], [4.288, 8.257, 10.495], [4.908, 0.957, 14.607], [4.994, 6.787, 18.508], [8.562, 0.274, 13.287], [5.985, 10.243, 15.684], [6.999, 6.184, 16.296], [6.825, 6.567, 20.32], [4.245, 5.799, 13.575], [10.079, 6.898, 16.482], [8.835, 5.53, 16.458], [6.897, 5.948, 13.661], [4.536, 9.99, 12.034], [1.459, 0.522, 16.434], [9.11, 1.475, 11.849], [5.465, 5.857, 15.043], [3.34, 4.064, 20.084], [10.203, 2.708, 14.833], [1.815, 5.587, 12.701], [2.938, 9.778, 16.706], [6.586, 1.218, 16.723], [10.493, 9.329, 19.834], [8.671, 1.655, 14.403], [7.511, 9.816, 14.754]]}, "structure_after_r2SCAN": {"cell_angstrom": [10.5, 10.5, 29.0], "elements": "O O O O O Si Si O Si Si Si Si O O O O O O Si O O O Si O Si Si O Si Si O O O O O O Si O O O O Si O O O O Si Si Si O O O Si Si Si O O O O O O O Si O O O Si O O Si Si O O Hf O O O Hf Hf O O O O Hf O O Hf O O Hf O Hf O O O Hf O O O O O Hf Hf O O O O O O O Hf O O O O O O O Hf Hf Hf Hf O O O O O Hf O O Hf Hf O O Hf Hf O O Hf Hf O Hf Hf O O Ta O Mg O O Ta Ta O O O O Ta O O Ta O Ta O Mg O O O O O O", "tags": "0001110111010010110000111011001110100011000101001010110000100111100011111221121121211121112222111222211222222112111211222111222222121121121112211111111111111111111111111", "positions_angstrom": [[0.65, 7.372, 8.466], [7.923, 1.244, 8.694], [8.606, 9.774, 5.681], [5.059, 8.952, 14.429], [1.783, 0.554, 11.495], [7.448, 7.142, 9.836], [7.054, 9.508, 6.124], [6.155, 7.914, 10.28], [8.162, 2.821, 9.026], [7.253, 5.14, 12.155], [3.577, 5.791, 7.056], [3.996, 9.209, 13.278], [9.646, 9.429, 7.989], [1.666, 3.479, 5.129], [8.863, 7.921, 9.956], [0.365, 2.667, 7.228], [0.258, 3.434, 12.468], [5.576, 4.14, 15.164], [6.63, 6.561, 6.859], [2.725, 1.775, 6.751], [2.504, 6.864, 6.457], [7.392, 6.573, 8.304], [1.78, 10.212, 10.016], [8.835, 6.895, 18.069], [5.55, 3.304, 10.809], [6.426, 0.661, 8.432], [5.654, 0.419, 9.813], [9.406, 3.032, 11.573], [10.016, 9.482, 6.421], [9.395, 3.806, 5.357], [9.415, 3.278, 9.967], [7.728, 5.876, 10.831], [7.102, 10.606, 12.104], [0.58, 0.2, 6.238], [3.043, 9.33, 9.76], [1.262, 1.297, 7.241], [8.175, 3.65, 7.67], [7.003, 2.709, 5.43], [6.838, 3.151, 9.898], [4.348, 3.697, 9.82], [0.353, 3.848, 6.081], [1.536, 0.612, 8.669], [5.041, 6.431, 7.148], [0.458, 9.3, 10.265], [3.737, 4.37, 6.311], [3.283, 6.302, 12.462], [5.783, 1.675, 5.74], [3.136, 2.977, 5.746], [8.284, 3.896, 12.357], [4.432, 2.27, 5.013], [2.579, 9.827, 13.75], [7.929, 3.869, 6.083], [3.194, 4.809, 9.903], [1.366, 0.145, 13.008], [6.676, 9.743, 7.697], [6.801, 7.912, 5.954], [5.627, 1.62, 7.374], [6.175, 0.134, 5.298], [9.58, 4.664, 14.86], [0.434, 5.36, 6.698], [0.163, 8.031, 6.004], [10.144, 8.459, 9.175], [10.422, 9.893, 13.12], [5.794, 4.448, 11.906], [3.456, 7.894, 12.453], [0.928, 6.899, 6.91], [2.892, 5.455, 8.488], [7.207, 5.324, 5.973], [5.718, 0.483, 11.423], [1.732, 4.058, 12.22], [1.93, 4.093, 10.61], [3.669, 6.051, 10.878], [10.726, 2.964, 18.243], [1.889, 0.438, 21.634], [10.633, 8.543, 23.644], [0.493, 2.305, 16.342], [3.847, 8.216, 17.275], [3.636, 1.855, 22.117], [2.05, 7.447, 17.973], [10.736, 1.57, 19.962], [7.138, 0.485, 23.588], [3.756, 9.606, 19.228], [10.634, 7.103, 22.12], [7.028, 1.51, 19.927], [0.644, 9.915, 16.717], [8.957, 5.454, 19.536], [5.385, 8.218, 21.83], [1.991, 1.462, 18.077], [1.959, 10.679, 19.616], [5.862, 9.226, 17.023], [5.386, 9.691, 23.219], [8.896, 5.69, 21.634], [3.635, 0.486, 23.59], [8.882, 8.216, 21.832], [3.587, 2.973, 18.218], [1.285, 1.294, 14.208], [6.694, 9.508, 19.631], [7.132, 8.544, 23.646], [5.385, 2.969, 21.827], [7.137, 5.734, 23.589], [5.386, 4.441, 23.217], [1.963, 5.715, 19.474], [5.18, 1.414, 18.189], [10.638, 5.734, 23.594], [3.636, 5.736, 23.592], [3.636, 8.546, 23.644], [8.896, 0.438, 21.634], [1.888, 5.688, 21.635], [10.638, 0.484, 23.592], [10.558, 8.197, 17.883], [10.634, 4.345, 19.79], [8.886, 2.967, 21.832], [3.606, 6.771, 20.081], [10.689, 6.904, 19.845], [9.325, 4.472, 17.566], [1.885, 8.216, 21.833], [3.618, 1.58, 20.058], [4.268, 2.82, 14.407], [3.634, 7.106, 22.119], [7.133, 7.105, 22.12], [1.886, 9.691, 23.219], [7.276, 4.298, 19.411], [8.735, 9.393, 18.08], [3.316, 2.423, 16.067], [5.39, 0.442, 21.634], [10.637, 3.294, 23.641], [8.886, 9.69, 23.219], [7.134, 3.295, 23.643], [1.888, 2.966, 21.83], [1.888, 4.44, 23.219], [9.008, 0.32, 19.465], [3.638, 3.294, 23.643], [2.859, 3.268, 13.053], [5.373, 5.458, 19.505], [7.135, 1.857, 22.118], [8.9, 1.893, 18.254], [4.337, 6.858, 15.924], [8.889, 4.44, 23.218], [7.119, 8.042, 18.271], [1.929, 4.203, 17.977], [6.924, 2.592, 18.115], [10.637, 1.853, 22.117], [5.387, 5.691, 21.633], [5.339, 3.971, 17.902], [5.265, 10.728, 19.638], [5.239, 2.013, 11.753], [4.343, 8.249, 10.482], [5.136, 1.083, 14.371], [5.33, 7.035, 18.257], [8.716, 0.289, 13.168], [6.191, 10.415, 15.493], [7.23, 6.428, 16.076], [7.186, 6.832, 20.004], [4.298, 5.754, 13.55], [10.369, 7.142, 16.117], [9.091, 5.799, 16.151], [7.015, 6.066, 13.463], [4.599, 9.959, 11.971], [1.763, 0.755, 16.115], [9.285, 1.448, 11.711], [5.672, 5.969, 14.898], [3.655, 4.326, 19.74], [10.32, 2.865, 14.578], [1.828, 5.631, 12.699], [3.24, 10.026, 16.507], [6.893, 1.4, 16.431], [10.822, 9.607, 19.462], [8.835, 1.678, 14.266], [7.697, 9.811, 14.636]]}, "run_times": ["melt and quench of 2 cells with the learned potential PET-MAD, 64 runs (169 atoms): 2,224 to 4,476 s each on 4 vCPUs (AMD EPYC, Intel Xeon).", "r²SCAN relaxation, 128 runs (169 atoms): 119 to 1,225 s each on 16 vCPUs (AMD EPYC, Intel Xeon).", "HSE06 single point, 4 runs (169 atoms): 440 to 830 s each on 16 vCPUs (AMD EPYC, Intel Xeon)."]}